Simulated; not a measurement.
{"step": "Si2* → 2 Si*", "face": "CsCl-type RuSi(110)", "about": "Part of a survey of atoms and small clusters of C, B, Si and P, some with N or O, which a precursor or co-reactant might leave in the thermal atomic layer deposition of RuSi on itself. The slab was cut from the crystal at rev-vdW-DF2's lattice (a = 2.931 Å), and is 6.3 Å thick, with its lowest 50% of atoms held and Ru and Si outermost. In rev-vdW-DF2 it had the lowest surface energy of 8 endings of 5 low-index faces that aren't polar, each in its smallest cell, at chemical potentials midway between those of the film's equilibria with its two neighbouring solids. In rev-vdW-DF2's tests of this slab with Cl, CO and an adatom, a finer k-mesh than the energies' moved an energy of adsorption by up to 0.03 eV (1.5%), a wider cell (where the site was the same) by 0.02 eV (1.1%), and more held layers by 0.04 eV (2.2%), where the percentages are of those energies' mean size. The film is taken to be this form of the crystal, though it may grow in another, or be amorphous.", "method": "Plane-wave PAW DFT in our DFT code. rev-vdW-DF2 made the structures and vibrations, from starts that learned potentials proposed, and r²SCAN+rVV10, optB88-vdW and RPBE are single points on those structures. optB88-vdW is close kin to rev-vdW-DF2, so their agreement shows little, and RPBE has no dispersion, so it binds large fragments too weakly. A star marks what is adsorbed. Each fragment is alone in its cell on a clean face, where a film that grows is crowded and rough. Energies are electronic, with no zero-point energy unless they say so. The slab is Ru32Si32, with its lowest 32 atoms held, in a cell of 0.97 nm² by 20 Å, with a dipole correction. Its k-mesh is 2×2 shifted for structures and 3×3 for energies, which are extrapolated from a Gaussian smearing of 0.2 eV. Each energy had a search for lower electronic states. rev-vdW-DF2's also tested for a magnet, and the other methods have spin only where it found one. Wavenumbers are with the slab held still, so by the reduced mass the stretch of a bond to one of its atoms is too low, by up to about half where that atom is much the lighter. Reactants and products are each at their lowest found, and apart, from runs that aren't among those timed here. Atoms count as bonded within 1.22 times the sum of their covalent radii plus 0.1 Å, and hollows of different stacking aren't told apart.", "search": "The learned potential PET-MAD began 18 scans and 40 guesses with the bonds half made, and refined the lowest, which it also tried at 24 other places. Another learned potential climbed from 32 copies of the lowest tops. DFT tried 3 of the lowest paths, and a lower one may exist. Moves between sites and conformers are taken to be faster than the step. One calculator jumped between all these structures, which is the likely cause of any warning on its trajectory's energy.", "known_errors": ["Against 15 barriers of small molecules on Ru, Rh, Ir and NiAl, derived from measurements (three are those of functionals that match molecular beams, one of them RPBE), the mean absolute error was 0.41 eV (46% of the mean size) in rev-vdW-DF2, 0.50 (55%) in r²SCAN+rVV10, 0.35 (39%) in optB88-vdW and 0.16 (18%) in RPBE. On average rev-vdW-DF2 put the 7 from the gas 0.56 eV (77%) too low, the 5 splittings on the surface 0.29 eV (31%) too low and the 3 recombinations 0.28 eV (22%) too high. In rev-vdW-DF2, 29 differences between them of over 0.2 eV (0.87 on average) were 58% off, and 86% had the right sign. So rev-vdW-DF2 missed our pass mark (0.2 eV and 25%, with differences under 50% off and 85% right in sign). RPBE met it. Trends between faces are barely tested. No measured case had a halogen, a precursor or a large ligand, or was on Mo or a silicide.", "No measured case had B, Si, P, a bare cluster or a C–C scission, and the error in an energy of formation grows with each atom.", "A random 162 steps were searched again on PET-MAD alone, about three times as hard and from another seed. In rev-vdW-DF2 its top was over 0.1 eV lower (about 14% of a typical barrier) in 24, and that much higher in 11. Only 10 of the lower ones were converged saddles that lead to the products, and those were at most 0.5 eV lower.", "As a test of the program alone, VASP made r²SCAN+rVV10 single points on the same structures for 1099 steps of smaller fragments without spin. Its barriers differed from our DFT code's by a mean 0.004 eV (0.6% of their mean size), and by at most 0.03."], "outcome": "The top is a saddle that was converged on DFT's forces, with a negative curvature along its mode. DFT relaxations from its two sides gave the structures before and after it. Those could stop at 0.05 eV/Å, so either may be a shelf and no true minimum.", "top_above_the_reactants_eV": {"rev-vdW-DF2": 0.79, "r²SCAN+rVV10": 0.97, "optB88-vdW": 0.74, "RPBE": 0.82, "range": "0.23 eV, 28% of their mean size (0.23 eV without RPBE)"}, "reaction_energy_eV": {"rev-vdW-DF2": 0.32, "r²SCAN+rVV10": 0.46, "optB88-vdW": 0.29, "RPBE": 0.37, "range": "0.17 eV, 47% of their mean size (0.17 eV without RPBE)", "signs": "agree"}, "rates": {"about": "By transition-state theory, at kT/h over the highest in free energy of the top and the two sides, with no tunnelling, diffusion or count of equivalent paths. Where two fragments meet, a constant is per site, and is to be multiplied by both coverages. The adsorbate's atoms vibrate harmonically on a rigid slab, with imaginary modes and those under 50 cm⁻¹ raised to that, which understates the entropy of what is loosely bound.", "°C": [200, 300, 400], "forward": {"rev-vdW-DF2_zero_point_change_to_the_top_eV": -0.02, "rev-vdW-DF2_prefactor_over_the_top_at_300_°C_per_s": "1.2e+13", "log10_rate_constant_per_s": {"rev-vdW-DF2": [4.9, 6.3, 7.3], "r²SCAN+rVV10": [2.9, 4.7, 6.0], "optB88-vdW": [5.4, 6.8, 7.8], "RPBE": [4.5, 6.1, 7.1], "range": [2.5, 2.1, 1.8], "range_without_RPBE": [2.5, 2.1, 1.8]}}, "backward": {"rev-vdW-DF2_zero_point_change_to_the_top_eV": -0.01, "rev-vdW-DF2_prefactor_over_the_top_at_300_°C_per_s": "2.8e+12", "log10_rate_constant_per_s": {"rev-vdW-DF2": [7.5, 8.4, 9.0], "r²SCAN+rVV10": [7.1, 8.0, 8.7], "optB88-vdW": [7.8, 8.6, 9.2], "RPBE": [7.8, 8.6, 9.2], "range": [0.7, 0.6, 0.5], "range_without_RPBE": [0.7, 0.6, 0.5]}}}, "in_rev-vdW-DF2": {"apart": {"Si2*": "Si to 2 Ru and 1 Si (×2)", "Si*": "Si to 2 Ru and 2 Si"}, "along_the_path": {"before": {"eV_against_the_top_on_the_structures_mesh": -0.58, "parting_Si1–Si2_Å": 2.4, "bonded": "Si to 2 Ru and 1 Si; Si to 2 Ru and 2 Si"}, "top": {"eV_against_the_top_on_the_structures_mesh": 0.0, "parting_Si1–Si2_Å": 3.58, "bonded": "Si to 2 Ru and 1 Si; Si to 1 Ru and 1 Si"}, "after": {"eV_against_the_top_on_the_structures_mesh": -0.42, "parting_Si1–Si2_Å": 5.05, "bonded": "Si to 2 Ru and 2 Si (×2)"}}, "at_the_top": {"bonds_to_the_slab_Å": {"Si1–Ru(s)": [2.36, 2.37], "Si1–Si(s)": [2.73], "Si2–Ru(s)": [2.37], "Si2–Si(s)": [2.42]}, "bader_charge_e": 0.79, "bader_charges_e": {"Si1": 0.46, "Si2": 0.33}, "work_function_eV": {"clean": 5.14, "with_it": 4.97}, "d_band_centre_of_the_bonded_atoms_when_clean_eV": -1.33, "largest_move_of_a_slab_atom_Å": 0.19, "wavenumbers_cm-1": "102i 77 170 218 300 301", "structure_Å": "Si1 0.00 0.00 1.80; Si2 3.58 0.05 1.87; Si(s) 1.60 -1.18 -0.07; Ru(s) 0.71 1.31 -0.04; Ru(s) -0.99 -1.11 -0.04; Si(s) 3.21 1.45 -0.08; Ru(s) 4.07 -1.18 -0.10"}}, "run_times": ["a search for a fragment's poses with the learned potential PET-MAD (66 atoms): 77 s on 16 vCPUs (AMD EPYC).", "a search for a step's saddles with the learned potential PET-MAD (66 atoms): 432 s on 16 vCPUs (Intel Xeon).", "rev-vdW-DF2 search for a saddle and its ends in our DFT code, with the learned potential PET-MAD choosing the steps, 2 runs (66 atoms): 260 to 367 s each on 16 vCPUs (AMD EPYC, Intel Xeon).", "rev-vdW-DF2 relaxation of a slab in our DFT code (64 atoms): 22 s on 16 vCPUs (AMD EPYC).", "rev-vdW-DF2 single point on a slab in our DFT code, with a search for lower electronic states, 3 runs (64 to 66 atoms): 17 to 189 s each on 16 vCPUs (AMD EPYC, Intel Xeon).", "r²SCAN+rVV10 single point on a slab in our DFT code, with a search for lower electronic states, 2 runs (64 to 66 atoms): 64 to 117 s each on 16 vCPUs (AMD EPYC, Intel Xeon).", "optB88-vdW single point on a slab in our DFT code, with a search for lower electronic states, 2 runs (64 to 66 atoms): 28 to 55 s each on 16 vCPUs (AMD EPYC, Intel Xeon).", "RPBE single point on a slab in our DFT code, with a search for lower electronic states, 2 runs (64 to 66 atoms): 18 to 24 s each on 16 vCPUs (AMD EPYC).", "searches for saddles and their ends with a learned potential, and not DFT (66 atoms): 11 s on one shared H100.", "rev-vdW-DF2 force constants of an adsorbate by finite differences in our DFT code (66 atoms): 276 s on 16 vCPUs (Intel Xeon)."]}